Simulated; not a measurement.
{"formula": "MnZnSb", "space_group": "P2_1/m", "property": "magnetic ground state among collinear orders", "method": {"name": "r²SCAN", "program": "dft", "known_error": "On metals of V to Ni other than oxides and halides in our tests, it told rightly whether a magnet has a net moment or is an antiferromagnet in 82 of 96, made strong magnets' net moments 14% too large on average, and gave moments to 13 of 22 that have no magnetic order. Its competing phases and elements may have used any of our builds. Put on one zero, their energies agreed within 0.13 meV per atom in nine of ten, but about one magnetic run in fifty ended in another state."}, "notes": ["The moments are spins alone, and a site's is that within a sphere whose radius is about 0.4 of its atom's shortest bond.", "The values with spin–orbit coupling rest on a further run, with no atom moved and the spins started along c. All the others leave it out.", "Plain r²SCAN's moments in the antiferromagnetic metals that we tested were about right where the measured ones are large, but 1 to 2 μB too high where those are about 2 μB or less. Plain r²SCAN also gives moments, small or large, to many metals that have no magnetic order.", "r²SCAN's large moments on Mn made several metals' volumes over 5% too large in our tests."], "caution": "Some of these results are doubtful; see the notes after them.", "values": {"magnetic_order": "antiferromagnetic", "kind_of_order_is_decided_in_this_method": true, "net_moment_μB_per_formula_unit": 0.0, "site_moments_μB": {"Mn": [3.66, -3.66], "Zn": [0.04, -0.04]}, "with_spin_orbit": {"sizes_of_spin_moments_μB": {"Mn": 3.66}}, "without_it_on_the_same_k_points": {"sizes_of_spin_moments_μB": {"Mn": 3.66}}, "list_of_orders": [{"order": "parallel spins", "energy_meV_per_magnetic_atom": 0}, {"order": "spins opposed in all of the Mn–Mn pairs at 3.00 Å, none at 4.24 Å and none at 6.24 Å", "energy_meV_per_magnetic_atom": 7.4}, {"order": "spins opposed in none of the Mn–Mn pairs at 3.00 Å, none at 4.24 Å and all at 6.24 Å", "energy_meV_per_magnetic_atom": 27}, {"order": "spins opposed in half of the Mn–Mn pairs at 3.00 Å, half at 4.24 Å and all at 6.24 Å", "energy_meV_per_magnetic_atom": 30}, {"order": "the ground state's order (spins opposed in half of the Mn–Mn pairs at 3.00 Å, half at 4.24 Å and none at 6.24 Å)", "energy_meV_per_magnetic_atom": 38}]}, "structure": {"cell": {"a": 4.337, "b": 4.227, "c": 6.192, "beta": 91.81}, "sites": [["Mn", "2e", 0.2269, 0.25, 0.4994], ["Zn", "2e", 0.7369, 0.25, 0.2258], ["Sb", "2e", 0.7242, 0.25, 0.7881]], "relaxed_in": "r²SCAN", "starting_structure": "a calculated one from the Open Quantum Materials Database"}, "ground_state": {"method": "r²SCAN", "program": "dft", "energy_above_hull_meV_per_atom": 38}, "notes_on_the_results": {"notes": ["By their coarse meshes of k-points, the list's energies can be several meV off.", "The crystal's relaxation began in space group P4/nmm with 6 atoms in the primitive cell, and didn't keep that symmetry.", "Spins are parallel out to 2.89 Å, and opposed in all of the Mn–Mn pairs at 3.17 Å and in none at 4.23 Å. The spins form (100) layers 2.0 to 2.4 Å apart, two up and two down.", "This is the lowest state found from eight collinear starts. The list's distances and energies, per Mn, are from rougher runs with fewer k-points, on the structure relaxed from parallel spins. With the two compared states relaxed and with the full k-points, this state lies 19.8 meV per Mn below parallel spins. The list leaves out further states, from +45 up.", "This order ends lower than in the list, after a relaxation that strains the crystal by up to 3.0% and shifts atoms by up to 0.11 Å."]}}